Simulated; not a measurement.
{"formula": "PuNiC2", "space_group": "Amm2", "property": "Bader charges", "method": {"name": "r²SCAN, with Bader's analysis of the density", "program": "our DFT code", "known_error": "In our tests on over 100 crystals, our DFT code's and VASP's mean charges of an element differed by 0.01 e in the median, and by about 0.3 e at most, in perchlorates, where our DFT code's match a calculation with all the electrons."}, "notes": ["A Bader charge is not an oxidation state: in a salt it's usually smaller, and in an alloy it also counts how the atoms share the space.", "Our own script averages the atoms' charges, and gives any maximum of the density on a bond between two like atoms of a non-metal or metalloid to those atoms.", "Electrons between the atoms, as in an electride, count as an atom's unless the density has a maximum there.", "The values leave out spin–orbit coupling.", "The remaining notes are on the crystal's structure and ground state.", "A partly filled 5f shell has several states in r²SCAN, and a calculation can end in one that is up to 0.1 eV per atom above the lowest, with another gap and another ranking of the magnetic orders. In our tests, r²SCAN's volumes for metals with moments on plutonium ran from 6% too small to 10% too large.", "The ground state's moments on plutonium are the spins alone, without the orbital moments that spin–orbit coupling brings. The real moments on plutonium, and their order, may be quite different, and in many such metals they vanish.", "DFT can miss strong correlation in the 5f bands of plutonium, so the real states at the Fermi level may be quite different.", "r²SCAN can give a metal moments that are too large, or that the real one lacks, and can choose the wrong order."], "caution": "The crystal's structure or ground state is in some doubt; see the notes after the results.", "values": {"mean_charges_e": {"Pu": 1.57, "Ni": 0.2, "C": -0.89}, "mean_basin_volumes_Å3": {"Pu": 18.8, "Ni": 11.8, "C": 10.1}}, "structure": {"cell": {"a": 3.747, "b": 4.53, "c": 5.982}, "sites": [["Pu", "2a", 0, 0, 0], ["Ni", "2b", 0.5, 0, 0.3908], ["C", "4e", 0.5, 0.1518, 0.6996]], "relaxed_in": "r²SCAN", "starting_structure": "a calculated one from the Materials Project"}, "ground_state": {"method": "r²SCAN", "program": "our DFT code", "energy_above_hull_meV_per_atom": 0, "magnetic_order": "antiferromagnetic"}, "notes_on_the_results": {"notes": ["The remaining notes are on the crystal's structure and ground state.", "Spin–orbit coupling takes the ground state's density of states at the Fermi level from 0.46 to 0.66 per eV per atom. So large a change may come from a sharp peak, and is then unreliable."]}, "run_times": {"this_property": ["Our DFT code, r²SCAN single point with Bader charges (8 atoms, 980 k-points, spin-polarised): 71 s on 16 vCPUs (AMD EPYC)."]}}